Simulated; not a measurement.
{"formula": "BaAgRhCl6", "space_group": "P312", "property": "band gap", "method": {"name": "HSE06, without phonons or spin–orbit coupling, but for the values that name the coupling", "program": "dft", "known_error": "In our tests on 13 compounds of Ru, Rh or Os without moments, to which it gave under 2.3 eV, HSE06's gap was always wider than the measured one, by 0.35 eV on average."}, "notes": ["If this gap lies between the filled and the empty d levels of Rh, excitations within that shell can absorb light far below it.", "HSE06's band edges were sought on its k-mesh, at points where the ground state's bands lie at or near their edges, and where its own levels pointed to a narrower gap. So a place that symmetry doesn't fix is usually taken from those bands, and is only rough.", "Coordinates of k are in the reciprocal axes of the conventional cell."], "values": {"band_gap_eV": 2.85, "gap_type": "indirect", "valence_top_at": "near k = (0.67, −0.33, 0.1)", "conduction_bottom_at": "near k = (0.33, 0.33, 0.19)", "least_direct_gap_eV": 2.93, "least_direct_gap_at": "near k = (0.33, 0.33, 0.05)", "band_gap_with_spin_orbit_eV": 2.82}, "structure": {"cell": {"a": 6.715, "c": 6.28}, "sites": [["Ag", "1a", 0, 0, 0], ["Ba", "1d", "1/3", "2/3", 0.5], ["Rh", "1e", "2/3", "1/3", 0], ["Cl", "6l", 0.3745, 0.0559, 0.7833]], "relaxed_in": "r²SCAN+rVV10", "starting_structure": "a calculated one from the Alexandria database"}, "ground_state": {"method": "r²SCAN+rVV10", "program": "dft", "energy_above_hull_meV_per_atom": 92, "band_gap_eV": 1.61, "magnetic_order": "none"}, "notes_on_the_results": {"notes": ["At their nearest, the two edges' k-points lie 0.29 Å⁻¹ apart.", "The gap with spin–orbit coupling is HSE06's, less the 0.03 eV that the coupling takes from the gap in r²SCAN on this structure."]}, "run_times": {"this_property": ["HSE06 single point with band energies (9 atoms, 4×4×4 k-mesh, bands at 5 k-points): 48 s on 16 vCPUs (Intel Xeon).", "r²SCAN single point, 2 runs (9 atoms): 9 s (4×4×4 k-mesh) and 15 s (192 k-points) on 4 vCPUs (Intel Xeon).", "r²SCAN single point with band energies, 2 runs (9 atoms, 4×4×4 k-mesh): 13 s (bands at 18 k-points) and 20 s (bands at 50 k-points) on 4 vCPUs (Intel Xeon).", "r²SCAN+SOC single point with band energies (9 atoms, 4×4×4 k-mesh, with a search for the band edges over many further k-points): 29 s on 16 vCPUs (Intel Xeon).", "Together these used 24 vCPU-minutes.", "Of these, the runs added for a study of the band edges with spin–orbit coupling (methods run: r²SCAN, r²SCAN+SOC) used 12 vCPU-minutes.", "A calculation may also rest on runs that weren't added for it."]}}